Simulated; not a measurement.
{"formula": "Mg2CuAuBi2", "space_group": "Pm", "property": "Mössbauer parameters", "of": {"nucleus": "197Au"}, "method": {"name": "r²SCAN", "program": "dft", "known_error": "Those of linear gold(I) were 11 to 38% too small, and those of square-planar gold(III) up to 1.9 mm/s off, most of all where the measured one is near zero."}, "notes": ["Spin–orbit coupling is left out, which can move the gradients at and beside Au and Bi. In our tests it moved some heavy elements' by next to nothing, and Bi's in Bi₂Se₃ by over half.", "The line was fitted to shifts from −1.47 to +2.45 mm/s, so one outside that range may be further off."], "caution": "Some of these results are doubtful; see the notes after them.", "structure": {"cell": {"a": 7.974, "b": 4.605, "c": 15.277, "beta": 100.15}, "sites": [["Mg", "1a", 0, 0, 0], ["Mg", "1a", 0.2476, 0, 0.7441], ["Mg", "1a", 0.4954, 0, 0.4904], ["Mg", "1a", 0.7468, 0, 0.2452], ["Mg", "1b", 0.0084, 0.5, 0.4966], ["Mg", "1b", 0.2562, 0.5, 0.2491], ["Mg", "1b", 0.5072, 0.5, 0.0011], ["Mg", "1b", 0.7598, 0.5, 0.7472], ["Cu", "1a", 0.0635, 0, 0.1853], ["Cu", "1a", 0.5658, 0, 0.6819], ["Cu", "1a", 0.8127, 0, 0.4321], ["Cu", "1b", 0.5657, 0.5, 0.1867], ["Au", "1a", 0.3191, 0, 0.9383], ["Au", "1b", 0.065, 0.5, 0.6814], ["Au", "1b", 0.317, 0.5, 0.433], ["Au", "1b", 0.8137, 0.5, 0.9371], ["Bi", "1a", 0.1099, 0, 0.3668], ["Bi", "1a", 0.3783, 0, 0.1315], ["Bi", "1a", 0.6238, 0, 0.8625], ["Bi", "1a", 0.8592, 0, 0.6133], ["Bi", "1b", 0.1285, 0.5, 0.8725], ["Bi", "1b", 0.3954, 0.5, 0.6262], ["Bi", "1b", 0.643, 0.5, 0.3698], ["Bi", "1b", 0.8806, 0.5, 0.1309]], "relaxed_in": "r²SCAN", "starting_structure": "a calculated one from the Open Quantum Materials Database"}, "values": {"sites": {"Au1": {"isomer_shift_mm_per_s": null, "quadrupole_splitting_mm_per_s": -0.18, "Vzz_1e21_V_per_m2": -1.55, "asymmetry": 0.73, "Vzz_axis": "along b"}, "Au2": {"isomer_shift_mm_per_s": null, "quadrupole_splitting_mm_per_s": -0.09, "Vzz_1e21_V_per_m2": -0.86, "asymmetry": 0.07, "Vzz_axis": "at 68° to its shortest bond (to Mg)"}, "Au3": {"isomer_shift_mm_per_s": null, "quadrupole_splitting_mm_per_s": 0.1, "Vzz_1e21_V_per_m2": 0.9, "asymmetry": 0.74, "Vzz_axis": "at 46° to its shortest bond (to Mg)"}, "Au4": {"isomer_shift_mm_per_s": null, "quadrupole_splitting_mm_per_s": -0.11, "Vzz_1e21_V_per_m2": -0.97, "asymmetry": 0.33, "Vzz_axis": "at 25° to its shortest bond (to Mg)"}}}, "ground_state": {"method": "r²SCAN", "program": "dft", "energy_above_hull_meV_per_atom": 45, "magnetic_order": "none"}, "notes_on_the_results": {"notes": ["The parameters are for atoms at rest. Velocities are for the γ ray of 77.3 keV. The splitting has the sign of eQVzz, for the ground level's tabulated quadrupole moment Q of +547 mb (Stone, IAEA, INDC(NDS)-0833, 2021). A site's number counts its element's sites in the structure's order.", "At Au1 the isomer shift comes out as +3.22 mm/s.", "At Au2 the isomer shift comes out as +3.39 mm/s.", "At Au2, a coarser mesh of k-points changes the quadrupole splitting by 0.01 mm/s.", "At Au3 the isomer shift comes out as +3.45 mm/s.", "At Au3, a coarser mesh of k-points changes the quadrupole splitting by 0.01 mm/s.", "At Au4 the isomer shift comes out as +3.36 mm/s.", "At Au4, a coarser mesh of k-points changes the quadrupole splitting by 0.02 mm/s.", "By Löwdin's projections in the DFT code, Au1's d orbitals hold 9.74 electrons, and dxy + dx²−y² − (dxz + dyz)/2 − dz² is 0.00, with z along the axis of Vzz; Au3's d orbitals hold 9.75 electrons, and dxy + dx²−y² − (dxz + dyz)/2 − dz² is 0.00, with z along the axis of Vzz; Au4's d orbitals hold 9.74 electrons, and dxy + dx²−y² − (dxz + dyz)/2 − dz² is 0.00, with z along the axis of Vzz. These counts move charge from anions to cations, so they compare only between sites with like neighbours, and to about 0.03 electron. A positive imbalance makes Vzz more positive, but uneven p orbitals, which aren't counted, often outweigh it.", "The isomer shift is against a source in Pt, from the density at the nucleus by a straight line that is fitted to the measured shifts of 12 sites. It misses those by nearly a fifth of their range, so the shift isn't given as a value."]}, "run_times": {"this_property": ["r²SCAN single point with electric field gradients (24 atoms, 336 k-points): 4.6 min on 16 vCPUs (Intel Xeon).", "r²SCAN single point with electric field gradients on a coarser k-mesh as a check (24 atoms, 180 k-points): 4.5 min on 16 vCPUs (Intel Xeon).", "r²SCAN single point (24 atoms, 180 k-points): 2.3 min on 16 vCPUs (Intel Xeon).", "Together these used 3.0 vCPU-hours."]}}